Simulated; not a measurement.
{"formula": "BaRhAs2", "space_group": "Fmm2", "property": "orbital make-up of the electronic states", "method": {"name": "r²SCAN, with Löwdin's projections of the states", "program": "our DFT code", "known_error": "In our tests on 61 crystals, our DFT code and VASP agreed within 0.05 eV on a centre and 1 point on a share nine times in ten, but another choice of orbitals often changes a share by 10 to 60% of itself, and typically moves a centre by 0.1 eV, or by 0.3 for an early metal's d and 0.7 for a metal's p."}, "notes": ["Our DFT code projects the states on free atoms' orbitals, made orthogonal by Löwdin's method, and our own script averages over energy, so counts and shares are approximate.", "A shell's centre is the mean energy of the middle 80% of its filled states, over all its element's atoms, and its marks are the means around their 10% and 90% points. Its count includes its share of the bonds, so a formally empty shell has one too.", "Energies are from the Fermi level, and states are counted down to −12 eV, or −17 for Ba 5p, As 4s and As 4p. A shell may have gaps between its marks, so its centre is a mean and needn't be a level. Weight in a distant band can pull a mark far out, and the centre too.", "Densities of states are of both spins, and are converged to about 5%, except beside narrow peaks and in dips. Those at the Fermi level are averaged over about 0.1 eV, so beside a steep edge they take in its tail.", "The rest of the states lies in shells that aren't named, such as most elements' outer s, or in no orbital, as between the atoms. Most metals' empty p shells aren't projected on, so their neighbours' counts and shares take in part of that weight.", "The empty d shell of Ba is projected on for the shares, and not for the counts.", "The d shell of Ba is wide enough to take in part of the neighbours' states, so its weight at the Fermi level can be too high.", "These states are calculated without spin–orbit coupling, which would split Ba 5p."], "structure": {"cell": {"a": 5.833, "b": 23.193, "c": 5.749}, "sites": [["Ba", "8c", 0, 0.1126, 0], ["Rh", "8b", 0.25, 0.25, 0.2487], ["As", "8c", 0, 0.1919, 0.4987], ["As", "8d", 0.211, 0, 0.2782]], "relaxed_in": "r²SCAN", "starting_structure": "a calculated one from the Alexandria database"}, "values": {"filled_shells": {"Ba 5p": {"electrons_per_atom": 6.0, "centre_eV": -13.83, "lower_mark_eV": -14.3, "upper_mark_eV": -12.7}, "Rh 4d": {"electrons_per_atom": 8.3, "centre_eV": -3.36, "lower_mark_eV": -5.4, "upper_mark_eV": -1.6}, "As 4s": {"electrons_per_atom": 1.7, "centre_eV": -11.19, "lower_mark_eV": -13.2, "upper_mark_eV": -6.3}, "As 4p": {"electrons_per_atom": 3.8, "centre_eV": -3.4, "lower_mark_eV": -6.6, "upper_mark_eV": -0.9}}, "states_at_the_fermi_level_per_eV_per_atom": 0.55, "mean_states_per_eV_per_atom_in_ranges_from_the_fermi_level": {"−1.5 to 0 eV": 0.4, "−0.3 to 0 eV": 0.36, "0 to 0.3 eV": 0.72, "0 to 1.5 eV": 0.55}, "shares_at_the_fermi_level_percent": {"Rh 4d": 43, "As 4p": 30, "Ba 5d": 19, "As 4s": 2, "the rest": 6}, "states_at_the_fermi_level_per_eV_per_atom_of_its_element": {"Ba 5d": 0.42, "Rh 4d": 0.93, "As 4s": 0.017, "As 4p": 0.33}}, "ground_state": {"method": "r²SCAN", "program": "our DFT code", "energy_above_hull_meV_per_atom": 62, "magnetic_order": "none"}, "notes_on_the_results": {"notes": ["Within 1.5 eV of the Fermi level the density of states, per eV and atom and averaged over about 0.1 eV, is highest (0.76) at +0.15 eV. It stays above half of that from −0.13 to +1.13 eV. Within 1.5 eV of the Fermi level it is lowest (0.27) at −0.30 eV.", "The remaining notes are on the crystal's structure and ground state.", "Another structure of this formula, one from Alexandria in space group Cmcm, lies 12 meV per atom below the crystal."]}, "run_times": {"this_property": ["Our DFT code, r²SCAN single point with density of states, 2 runs (8 atoms, 9×9×9 k-mesh, 16×16×16 k-mesh for the density of states): 1.8 to 2.8 min each on 16 vCPUs (Intel Xeon).", "Of these, the runs added for the analysis of the shells (methods run: r²SCAN) used 44 vCPU-minutes.", "Of these, the runs added for the analysis of the Fermi level (methods run: r²SCAN) used 28 vCPU-minutes.", "A calculation may also rest on runs that weren't added for it."]}}